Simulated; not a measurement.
{"formula": "YScRuPd", "space_group": "F-43m", "property": "plasma frequency and Fermi velocity", "method": {"name": "r²SCAN", "program": "The DFT code and BoltzTraP2 26.3.1", "known_error": "In our tests on 28 metals, its plasma frequencies missed the measured ones by 13% in the median and were mostly too high, most of all in the magnets Fe and FeSn, at 1.7 and 2.6 times the measured."}, "notes": ["BoltzTraP2 interpolated the bands from 624 irreducible k-points. The sums over the Fermi surface are at 300 K, without spin–orbit coupling. The plasma frequency is Drude's, unscreened. All electrons are taken to have one mean free path λ, which isn't calculated. Correlations that make electrons heavier are left out."], "values": {"plasma_frequency_eV": 4.13, "rms_fermi_velocity_1e5_m_per_s": 5.82, "resistivity_times_mean_free_path_1e-16_ohm_m2": 17.6}, "structure": {"cell": {"a": 6.681}, "sites": [["Y", "4a", 0, 0, 0], ["Sc", "4b", 0.5, 0.5, 0.5], ["Ru", "4c", 0.25, 0.25, 0.25], ["Pd", "4d", 0.75, 0.75, 0.75]], "relaxed_in": "r²SCAN", "starting_structure": "a calculated one from the Alexandria database"}, "ground_state": {"method": "r²SCAN", "program": "dft", "energy_above_hull_meV_per_atom": 83, "magnetic_order": "none"}, "notes_on_the_results": {"notes": ["On their own k-mesh, these sums have 0.36 states per eV and atom at the Fermi level."]}, "run_times": {"this_property": ["r²SCAN single point with band energies, 7 runs (4 atoms, 9×9×9 k-mesh): from 4 s (bands at 45 k-points) to 46 s (bands at 624 k-points) on 4 vCPUs, summing to 2.5 min.", "BoltzTraP2, band interpolation and Boltzmann transport, 4 runs (4 atoms, 4 bands): from 11 s (45 irreducible k-points) to 15 s (624 irreducible k-points) on 4 vCPUs (AMD EPYC), summing to 50 s.", "Together these used 14 vCPU-minutes."]}}